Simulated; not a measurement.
{"formula": "C2H3InO5", "space_group": "I-42d", "property": "orbital make-up of the electronic states", "method": {"name": "r²SCAN+rVV10, with Löwdin's projections of the states", "program": "our DFT code", "known_error": "In our tests on 61 crystals, our DFT code and VASP agreed within 0.05 eV on a centre and 1 point on a share nine times in ten, but another choice of orbitals often changes a share by 10 to 60% of itself, and typically moves a centre by 0.1 eV, or by 0.3 for an early metal's d and 0.7 for a metal's p."}, "notes": ["Our DFT code projects the states on free atoms' orbitals, made orthogonal by Löwdin's method, and our own script averages over energy, so counts and shares are approximate.", "A shell's centre is the mean energy of the middle 80% of its filled states, over all its element's atoms, and its marks are the means around their 10% and 90% points. Its count includes its share of the bonds, so a formally empty shell has one too.", "What a shell has below the lowest energy that is counted, as in the 2s bands of N, O and F, is left out, so its count can be short.", "Energies are from the valence-band top, and states are counted down to −12 eV, or −17 for In 5s. A shell may have gaps between its marks, so its centre is a mean and needn't be a level. Weight in a distant band can pull a mark far out, and the centre too.", "The shares of the highest filled and the lowest empty state are means over any states that are degenerate with them. Those within 0.3 eV can differ, since a flatter band nearby can outweigh that state.", "The rest of the states lies in shells that aren't named, such as most elements' outer s, or in no orbital, as between the atoms.", "These states are calculated without spin–orbit coupling, which would split In 5p.", "The remaining notes are on the crystal's structure and ground state.", "The gap in r²SCAN+rVV10 is typically 20 to 30% too narrow, by our tests."], "structure": {"cell": {"a": 12.297, "c": 6.15}, "sites": [["In", "8d", 0.1444, 0.25, 0.125], ["H", "8d", 0.8804, 0.25, 0.125], ["H", "16e", 0.0624, 0.1238, 0.6654], ["C", "16e", 0.0093, 0.6436, 0.4856], ["O", "8d", 0.8013, 0.25, 0.125], ["O", "16e", 0.0025, 0.1869, 0.9482], ["O", "16e", 0.1009, 0.6213, 0.5656]], "relaxed_in": "r²SCAN+rVV10", "starting_structure": "a measured one from the Crystallography Open Database"}, "values": {"filled_shells": {"In 5s": {"electrons_per_atom": 0.6, "centre_eV": -5.5, "lower_mark_eV": -9.0, "upper_mark_eV": -2.1}, "In 5p": {"electrons_per_atom": 0.8, "centre_eV": -4.17, "lower_mark_eV": -7.9, "upper_mark_eV": -1.1}, "H 1s": {"electrons_per_atom": 0.6, "centre_eV": -5.33, "lower_mark_eV": -8.9, "upper_mark_eV": -0.6}, "C 2p": {"electrons_per_atom": 2.0, "centre_eV": -5.63, "lower_mark_eV": -8.5, "upper_mark_eV": -3.6}, "O 2p": {"electrons_per_atom": 4.7, "centre_eV": -2.81, "lower_mark_eV": -6.7, "upper_mark_eV": -0.5}}, "shares_within_0.3_eV_of_the_valence_band_top_percent": {"O 2p": 86, "H 1s": 7, "C 2p": 2, "the rest": 5}, "shares_within_0.3_eV_of_the_conduction_band_bottom_percent": {"C 2p": 43, "O 2p": 30, "In 5s": 12, "In 5p": 4, "H 1s": 2, "the rest": 9}, "shares_of_the_highest_filled_state_percent": {"O 2p": 84, "H 1s": 7, "C 2p": 3, "the rest": 5}, "shares_of_the_lowest_empty_state_percent": {"C 2p": 38, "O 2p": 25, "In 5s": 14, "In 5p": 10, "H 1s": 3, "the rest": 10}}, "ground_state": {"method": "r²SCAN+rVV10", "program": "our DFT code", "energy_above_hull_meV_per_atom": 96, "magnetic_order": "none"}, "run_times": {"this_property": ["Our DFT code, r²SCAN+rVV10 single point with density of states (44 atoms, 5×5×5 k-mesh, 10×10×10 k-mesh for the density of states): 2.1 min on 16 vCPUs (AMD EPYC)."]}}